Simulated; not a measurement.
{"formula": "FeH3C4PO4", "space_group": "Cc", "property": "relaxed structure and formation energy", "method": {"name": "r²SCAN+rVV10", "program": "dft", "known_error": "On molecular and organic crystals with hydrogen in our tests, none with a Hubbard U, it put 14 formation energies 0.1 eV per atom below their measured enthalpies, and made volumes 5% too small, on average. Its competing phases and elements may have used any of our builds. Put on one zero, their energies agreed within 0.13 meV per atom in nine of ten, but about one magnetic run in fifty ended in another state."}, "notes": ["The hull is built from a list of measured and predicted phases of these elements, in the same method. Most of those were relaxed by a learned potential and then loosely by DFT, which in a few left the potential's cell as it was.", "In our tests the cohesive energies of 22 transition metals missed by 0.4 eV per atom on average, and a compound carries its elements' errors in proportion.", "The formation energy leaves out zero-point energy, which matters with so much hydrogen.", "The cohesive energy is relative to free atoms, and not to free molecules.", "A label such as H1 counts that element's sites, in the structure's order.", "Our list of phases has no other structure of this formula, so none was compared.", "In a crystal of molecules, the gap in r²SCAN+rVV10 was typically 35 to 45% narrower than by G₀W₀ in our tests."], "structure": {"cell": {"a": 11.562, "b": 6.78, "c": 9.061, "beta": 106.83}, "sites": [["Fe", "4a", 0, 0.1693, 0], ["H", "4a", 0.1412, 0.1979, 0.7535], ["H", "4a", 0.2504, 0.3089, 0.972], ["H", "4a", 0.2303, -0.0044, 0.9341], ["C", "4a", 0.0892, 0.298, 0.1635], ["C", "4a", 0.3756, 0.3326, 0.5754], ["C", "4a", 0.4219, 0.1897, 0.3376], ["C", "4a", 0.4955, 0.4092, 0.983], ["P", "4a", 0.1601, 0.1682, 0.9119], ["O", "4a", 0.1468, 0.3836, 0.2692], ["O", "4a", 0.2943, 0.3355, 0.6241], ["O", "4a", 0.3695, 0.0983, 0.2321], ["O", "4a", 0.4913, 0.2397, 0.9733]], "relaxed_in": "r²SCAN+rVV10", "before_relaxation": {"source": "a measured one from the Crystallography Open Database", "space_group": "Cc", "cell": {"a": 11.736, "b": 6.925, "c": 9.335, "beta": 105.52}, "sites": [["Fe", "4a", 0, 0.1671, 0], ["H", "4a", 0.1561, 0.176, 0.7744], ["H", "4a", 0.2411, 0.308, 0.9604], ["H", "4a", 0.2441, 0.018, 0.9474], ["C", "4a", 0.0866, 0.2963, 0.1608], ["C", "4a", 0.3744, 0.3336, 0.5748], ["C", "4a", 0.424, 0.1942, 0.3423], ["C", "4a", 0.4958, 0.4101, 0.9869], ["P", "4a", 0.1588, 0.1655, 0.9136], ["O", "4a", 0.1404, 0.3775, 0.2625], ["O", "4a", 0.2948, 0.3333, 0.62], ["O", "4a", 0.3713, 0.1059, 0.2401], ["O", "4a", 0.4927, 0.244, 0.981]]}}, "values": {"formation_energy_eV_per_atom": -0.53, "energy_above_hull_meV_per_atom": 545, "cohesive_energy_eV_per_atom": 4.97, "band_gap_eV": 3.71, "gap_is_direct": false, "least_direct_gap_eV": 3.72, "density_g_per_cm3": 1.97, "volume_Å3_per_atom": 13.07, "magnetic_order": "none", "dimensions_of_bonding": 0, "is_polar": true, "nearest_neighbours_Å": {"C–O": 1.15, "H–P": 1.4, "Fe–C": 1.76}, "neighbours": {"Fe": "4 C (1 at 1.76 and 3 at 1.77 Å) and 1 P at 2.22 Å [FeC₄P trigonal bipyramid]", "H1, H2 and H3": "1 P at 1.40 Å", "C1, C2, C3 and C4": "1 O at 1.15 Å and 1 Fe at 1.76 to 1.77 Å (O–C–Fe 179°)", "P": "3 H at 1.40 Å and 1 Fe at 2.22 Å", "O1, O2, O3 and O4": "1 C at 1.15 Å"}, "lowest_mixture_of_other_formulas": [{"formula": "CH4", "space_group": "I-43m", "share_of_atoms": 0.256, "formation_energy_eV_per_atom": -0.258, "structure_is_from": "the Materials Project"}, {"formula": "C", "share_of_atoms": 0.256}, {"formula": "Fe7(PO4)6", "space_group": "P-1", "share_of_atoms": 0.237, "formation_energy_eV_per_atom": -2.128, "structure_is_from": "the Materials Project"}, {"formula": "FeHP2O7", "space_group": "P2_1/c", "share_of_atoms": 0.141, "formation_energy_eV_per_atom": -2.081, "structure_is_from": "the Materials Project"}, {"formula": "Fe3(PO4)2(OH)2", "space_group": "P2_1/c", "share_of_atoms": 0.109, "formation_energy_eV_per_atom": -1.93, "structure_is_from": "the Materials Project"}], "energy_above_that_mixture_meV_per_atom": 545}, "measured": ["Measured at 123 K: a = 11.736 Å, b = 6.925 Å, c = 9.335 Å and β = 105.52° (Hunger et al., Chemical Communications, 2013; COD 7110127). The relaxed volume is 7.0% smaller. In the measured cell, the relaxed fractional coordinates put every atom but H within 0.10 Å of its measured place, and every H within 0.27 Å. A measured place of H is often rough, above all where it was found with X-rays, which hardly see H and put it too near the atom that it is bonded to. One C atom's nearest O in the measured crystal lies at 1.12 Å, and in the relaxed one those two lie 1.15 Å apart. Either the calculation or the measurement may be at fault, since published coordinates are often much less sure than the cell.", "Measured: volume 14.06 Å³/atom (123 K, diffraction)."], "notes_on_the_results": {"notes": ["DFT reaches this structure both by itself and after a learned potential has taken the relaxation's first steps. No distortion of lower symmetry was looked for, except any that an order of spins or orbitals brings, so the crystal may be unstable against one.", "Its volume ends 7% smaller than in the measured structure from which it began. The calculation leaves out thermal and zero-point expansion.", "The strongest bonds, judged by their lengths, form separate FeH₃C₄PO₄ groups, and the shortest contact between those is H–O at 2.57 Å. Between atoms other than H it is O–O at 3.05 Å.", "The formation energy is relative to ferromagnetic bcc Fe, H₂ molecules, graphite, black P (measured enthalpies usually start from red P or else from white P, which lies higher) and O₂ molecules.", "No moments survive from a start with parallel spins.", "The band gap is indirect, from the zone-boundary point k = (1, 0, 0) to a point near k = (0.64, 0, −0.34). The least direct gap lies at a point near k = (0.74, 0, −0.26). Here k is in the reciprocal axes of the conventional cell."]}, "run_times": {"relaxation_and_ground_state": ["The learned potential PET-OMat, first guess at the structure, which DFT may not use (26 atoms): 16 s on 4 vCPUs (Intel Xeon).", "r²SCAN+rVV10 single point, 2 runs (26 atoms, spin-polarised): 12 s (24 k-points) and 12 s (30 k-points) on 16 vCPUs (AMD EPYC).", "r²SCAN+rVV10 relaxation, 5 runs (26 atoms): from 8 s (30 k-points, 2 steps) to 18 s (24 k-points, 14 steps) on 16 vCPUs (AMD EPYC), summing to 61 s.", "r²SCAN+rVV10 single point with band energies, 3 runs (26 atoms, 30 k-points): from 8 s (bands at 11 k-points) to 14 s (bands at 62 k-points) on 16 vCPUs (AMD EPYC), summing to 33 s.", "Together these used 33 vCPU-minutes."]}}